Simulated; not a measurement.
{"formula": "Mg2NiCu5", "space_group": "P4/mmm", "property": "electric field gradients and quadrupole couplings", "method": {"name": "r²SCAN", "program": "our DFT code", "known_error": "In our tests on 74 crystals, 83 quadrupole couplings of various elements lay typically 10% from the measured ones, and within 25% four times in five, though small ones can be far off."}, "notes": ["The gradients are for atoms at rest. Vzz is the tensor's principal value of largest size. A coupling is the size of eQVzz/h, for the isotope's tabulated quadrupole moment Q (Stone, IAEA, INDC(NDS)-0833, 2021). A site's number counts its element's sites in the structure's order.", "The gradient at Ni is less sure than the known error says. In our repeats of gradients over 0.3 × 10²¹ V/m² that passed our other checks, our DFT code's and VASP's sizes differed by over a quarter at 17 of 48 sites of Ni and 12 of 44 of Ir, against 4% of all others."], "caution": "Some of these results are doubtful; see the notes after them.", "structure": {"cell": {"a": 3.705, "c": 7.399}, "sites": [["Mg", "1a", 0, 0, 0], ["Mg", "1d", 0.5, 0.5, 0.5], ["Ni", "1b", 0, 0, 0.5], ["Cu", "1c", 0.5, 0.5, 0], ["Cu", "4i", 0, 0.5, 0.2528]], "relaxed_in": "r²SCAN", "starting_structure": "a calculated one from the Open Quantum Materials Database"}, "values": {"sites": {"Mg1": {"Vzz_1e21_V_per_m2": 0.11, "asymmetry": 0.0, "isotope": "25Mg", "quadrupole_coupling_size_MHz": 0.531, "highest_NQR_line_MHz": 0.159}, "Mg2": {"Vzz_1e21_V_per_m2": 0.44, "asymmetry": 0.0, "isotope": "25Mg", "quadrupole_coupling_size_MHz": 2.13, "highest_NQR_line_MHz": 0.638}, "Ni": {"Vzz_1e21_V_per_m2": -2.63, "asymmetry": 0.0, "isotope": "61Ni", "quadrupole_coupling_size_MHz": 10.3, "highest_NQR_line_MHz": 5.16}, "Cu1": {"Vzz_1e21_V_per_m2": -2.47, "asymmetry": 0.0, "Vzz_axis": "along c", "isotope": "63Cu", "quadrupole_coupling_size_MHz": 13.1, "highest_NQR_line_MHz": 6.57}, "Cu2": {"Vzz_1e21_V_per_m2": -1.36, "asymmetry": 0.57, "Vzz_axis": "at right angles to c", "isotope": "63Cu", "quadrupole_coupling_size_MHz": 7.21, "highest_NQR_line_MHz": 3.8}}}, "ground_state": {"method": "r²SCAN", "program": "our DFT code", "energy_above_hull_meV_per_atom": 80, "magnetic_order": "none"}, "notes_on_the_results": {"notes": ["By Löwdin's projections, Cu1's d orbitals hold 9.84 electrons, and dxy + dx²−y² − (dxz + dyz)/2 − dz² is +0.01, with z along the axis of Vzz; Cu2's d orbitals hold 9.82 electrons, and dxy + dx²−y² − (dxz + dyz)/2 − dz² is 0.00, with z along the axis of Vzz. These counts move charge from anions to cations, so they compare only between sites with like neighbours, and to about 0.03 electron. A positive imbalance makes Vzz more positive, but uneven p orbitals, which aren't counted, often outweigh it.", "At Mg1, Mg2 and Ni, a coarser mesh of k-points may change the gradient by up to a quarter, or by 0.04 × 10²¹ V/m² where it is small.", "The remaining notes are on the crystal's structure and ground state.", "The crystal's relaxation moved far from the starting structure."]}, "run_times": {"this_property": ["Our DFT code, r²SCAN single point with electric field gradients (8 atoms, 3,872 k-points): 17 s on 16 vCPUs (AMD EPYC).", "Our DFT code, r²SCAN single point with electric field gradients (8 atoms, 1,728 k-points): 34 s on 4 vCPUs (Intel Xeon).", "Our DFT code, r²SCAN single point (8 atoms, 968 k-points): 29 s on 4 vCPUs (AMD EPYC).", "Together these used 8.7 vCPU-minutes."]}}